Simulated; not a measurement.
{"formula": "CuZn", "space_group": "Pm-3m", "property": "relaxed structure and ground state", "method": {"name": "PBE0", "program": "dft", "in_general": "The crystal is relaxed with density functional theory in a plane-wave PAW code, using PBE0, a hybrid functional with a quarter of exact exchange, with spin. DFT starts from a learned potential's guess (PET-MAD or PET-OMat) where that lies near the starting structure, and from the starting structure too where the guess goes far. A few collinear magnetic orders are tried wherever a moment survives, and the relaxation keeps the starting symmetry unless such an order lowers it. All this is at 0 K, for perfectly ordered crystals, without zero-point energy, spin–orbit coupling, a Hubbard U or long-range dispersion forces. Here r²SCAN relaxes each crystal first and searches its magnetic orders. PBE0 then relaxes it again on a coarser k-mesh, and its energy is corrected to the usual mesh by the change that r²SCAN shows between the two. In HSE06, where we tested it, that leaves an error of about 2 meV per atom in an insulator, and up to 20 in a metal. Where both functionals give a crystal no moments and a gap of over 0.15 eV, and r²SCAN shows that the coarser mesh displaces its structure, that is corrected in the same way."}, "notes": ["PBE0 began from r²SCAN's result, and ran on a coarser k-mesh. Its energy is corrected to the usual mesh by the change that r²SCAN shows between the two, which in a metal leaves it uncertain by 5 to 20 meV per atom."], "structure": {"cell": {"a": 2.959}, "sites": [["Cu", "1a", 0, 0, 0], ["Zn", "1b", 0.5, 0.5, 0.5]], "relaxed_in": "PBE0", "starting_structure": "a measured one from the Crystallography Open Database", "before_relaxation": {"space_group": "Pm-3m", "cell": {"a": 2.945}, "sites": [["Cu", "1a", 0, 0, 0], ["Zn", "1b", 0.5, 0.5, 0.5]]}}, "values": {"volume_Å3_per_atom": 12.95, "density_g_per_cm3": 8.26, "formation_energy_eV_per_atom": -0.125, "band_gap_eV": 0.0, "magnetic_order": "none"}, "measured": ["Measured at an unlisted temperature: a = 2.945 Å (Wyckoff, Crystal Structures, volume 1, 1963; COD 9008814). The relaxed volume is 1.4% larger."], "notes_on_the_results": {"notes": ["Relaxed CuZn: space group Pm-3m, 2 atoms in the primitive cell, 12.95 Å³ per atom, 8.26 g/cm³", "Neighbours: Cu has 8 Zn at 2.56 Å and 6 Cu at 2.96 Å. Zn has 8 Cu at 2.56 Å and 6 Zn at 2.96 Å.", "Formation energy: −0.125 eV per atom, from fcc Cu (space group Fm-3m) and hcp Zn (space group P6_3/mmc).", "Magnetism: no moments. No lower state with moments came from a search in r²SCAN.", "r²SCAN had relaxed the crystal to 12.43 Å³ per atom.", "Band gap (PBE0): none, so it is a metal."]}, "run_times": {"this_calculation": ["r²SCAN single point, 6 runs (2 atoms): from 1 s (2,000 k-points, light settings) to 8 s (2,000 k-points, spin-polarised, light settings) on 4 vCPUs, summing to 28 s.", "r²SCAN relaxation, 2 runs (2 atoms, 4 steps): 6 s (3,456 k-points) and 10 s (8,788 k-points) on 4 vCPUs (AMD EPYC).", "PBE0 relaxation (2 atoms, 2,048 k-points, 5 steps): 2.5 min on 16 vCPUs (AMD EPYC).", "Together these used 42 vCPU-minutes."]}}